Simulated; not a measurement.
{"formula": "Ta4MoFe3", "space_group": "Pmmm", "property": "altermagnetism and spin splitting", "method": {"name": "r²SCAN", "program": "dft", "known_error": "Its classing of a given order agreed with a second analysis for all 137 antiferromagnets in our tests, so it is as sure as the calculated order and structure."}, "notes": ["The values leave out spin–orbit coupling.", "The remaining notes are on the crystal's structure and ground state.", "r²SCAN puts the magnetic metals Cr, Fe and Co too low in energy beside many of their compounds, so one that has been made can seem unstable, most of all where that element is among its competing phases.", "r²SCAN can give a metal moments that are too large, or that the real one lacks, and can choose the wrong order."], "caution": "The crystal's structure or ground state is in some doubt; see the notes after the results.", "values": {"is_altermagnet": false, "largest_spin_moment_within_a_sphere_μB": 1.68}, "structure": {"cell": {"a": 3.134, "b": 4.379, "c": 8.705}, "sites": [["Ta", "1a", 0, 0, 0], ["Ta", "1c", 0, 0, 0.5], ["Ta", "2r", 0, 0.5, 0.2561], ["Mo", "1f", 0.5, 0.5, 0], ["Fe", "1h", 0.5, 0.5, 0.5], ["Fe", "2s", 0.5, 0, 0.2567]], "relaxed_in": "r²SCAN", "starting_structure": "a calculated one from the Alexandria database"}, "ground_state": {"method": "r²SCAN", "program": "dft", "energy_above_hull_meV_per_atom": 60, "magnetic_order": "antiferromagnetic"}, "notes_on_the_results": {"notes": ["In the calculated order, spins are opposed in half of the Fe1–Fe2 pairs at 3.05 Å and in none of the Fe1–Fe1 pairs at 3.13 Å. An element's sites are numbered as they come in the structure. The real crystal's pattern can be another.", "It isn't an altermagnet, since a translation takes one spin's atoms to the other's, which makes the two spins' bands the same at every k-point. None of the orders that were searched is one.", "The remaining notes are on the crystal's structure and ground state.", "In its magnetic order, a distortion strains the crystal by up to 0.8% and shifts atoms by up to 0.04 Å, which is averaged out in the structure that is given."]}}